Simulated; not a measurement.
{"formula": "Ta2CN", "space_group": "P4/mmm", "property": "core-level shift in X-ray photoemission", "of": {"line": "C 1s", "reference": "graphite, in space group 194"}, "method": {"name": "r²SCAN without spin–orbit coupling, with a core electron lifted to the Fermi level on one atom in a supercell of 32 atoms, and the valence electrons relaxed (ΔSCF). Our own script subtracts the reference crystal's result", "program": "VASP 6.6.1", "known_error": "In our tests on 43 lines of metals it missed the measured shifts by 0.3 eV on average, and Pd's and Pt's in intermetallics were about 0.6 too high."}, "notes": ["A positive shift is a higher binding energy than the reference's. The initial-state part is from the level's depth in the ground state, and the screening part is positive where the hole is screened less well than in the reference. Satellites, vibrations and surfaces are left out.", "The level's depth is from the crystal's own cell, and the screening part from two runs of the supercell with the same settings, with the hole and without. There the hole's atom is a species of its own, and the others may have softer PAW files.", "The reference was calculated at its measured structure."], "values": {"binding_energy_from_the_fermi_level_eV": 283.16, "binding_energy_shift_eV": -1.24, "initial_state_part_eV": -0.03, "screening_part_eV": -1.21, "counted_from": "the Fermi level", "reference_counted_from": "the Fermi level"}, "structure": {"cell": {"a": 3.129, "c": 4.434}, "sites": [["Ta", "1a", 0, 0, 0], ["Ta", "1d", 0.5, 0.5, 0.5], ["C", "1b", 0, 0, 0.5], ["N", "1c", 0.5, 0.5, 0]], "relaxed_in": "r²SCAN", "starting_structure": "an ordered model of a disordered alloy, made by putting other elements into a structure from the Materials Project or the Crystallography Open Database and relaxing it with the learned potential PET-OMat"}, "ground_state": {"method": "r²SCAN", "program": "our DFT code", "energy_above_hull_meV_per_atom": 178, "magnetic_order": "none"}, "notes_on_the_results": {"notes": ["The remaining notes are on the crystal's structure and ground state.", "Another structure of this formula, one from the Materials Project in space group I4_1/amd, lies 20 meV per atom below the crystal."]}, "run_times": {"this_property": ["VASP, r²SCAN ground state with its core levels, 2 runs (4 atoms): 23 s (7,290 k-points) and 46 s (4,840 k-points) on 16 vCPUs (AMD EPYC).", "VASP, r²SCAN ΔSCF core-level binding energy from a ground state and a core-hole run, 2 runs: 4.3 min (32 atoms, 4×4×4 k-mesh) and 6.3 min (96 atoms, 48 k-points) on 16 vCPUs (AMD EPYC).", "Together these used 3.1 vCPU-hours.", "Its runs, timed or not, include those on its reference."]}}